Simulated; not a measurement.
{"formula": "FeZr6Cl15", "space_group": "Im-3m", "property": "band gap and magnetic moments under pressure", "method": {"name": "r²SCAN+rVV10, from cells of slightly less and more volume with the shape and atoms relaxed, at 0 K", "program": "dft", "known_error": "In our tests of r²SCAN on nine mostly stiff crystals without moments, the gap's dE/d ln V was on average 1.0 eV from the measured one and its dE/dP 7 meV per GPa, though a soft crystal's error per GPa can be many times that, and those tests say nothing of a magnet's slopes."}, "notes": ["The remaining notes are on the crystal's structure and ground state.", "r²SCAN+rVV10 can choose the wrong magnetic order, or give one to a crystal that really has none.", "r²SCAN puts the magnetic metals Cr, Fe and Co too low in energy beside many of their compounds, so this crystal's energy above the hull may be too high."], "caution": "The crystal's structure or ground state is in some doubt; see the notes after the results.", "values": {"gap_slope_with_pressure_meV_per_GPa": null, "gap_slope_with_log_volume_eV": null, "least_direct_gap_slope_with_log_volume_eV": null, "log_moment_slope_with_log_volume": 0.67, "hydrostatic_bulk_modulus_GPa": 37.8}, "structure": {"cell": {"a": 10.178}, "sites": [["Fe", "2a", 0, 0, 0], ["Zr", "12e", 0.24, 0, 0], ["Cl", "6b", 0, 0.5, 0.5], ["Cl", "24h", 0, 0.2497, 0.2497]], "relaxed_in": "r²SCAN+rVV10", "starting_structure": "a calculated one from the Materials Project"}, "ground_state": {"method": "r²SCAN+rVV10", "program": "dft", "energy_above_hull_meV_per_atom": 16, "band_gap_eV": 0.05, "magnetic_order": "ferromagnetic", "kind_of_order_is_decided_in_this_method": false}, "notes_on_the_results": {"notes": ["With 1% less and more volume (steps of 0.01 in ln V), and the shape and atoms relaxed, in the same magnetic order, the pressure changes by +0.39 and −0.37 GPa, which is a bulk modulus of 37.8 GPa.", "The r²SCAN+rVV10 gap falls under 0.05 eV, which counts as none, when squeezed, so no slope is given. From the squeezed cell to the stretched one, the conduction bands begin 0.042, 0.055 and 0.067 eV above the top of the valence bands.", "The integral of the spin density's size, which is 0.07 μB per atom, changes by −0.68% when squeezed and by +0.67% when stretched, so d ln m/d ln V is 0.67. The net moment doesn't change.", "The remaining notes are on the crystal's structure and ground state.", "The magnetic order is undecided, since the lowest states are too close to rank with confidence.", "A distortion to a lower symmetry strains the crystal by up to 1.5% and shifts atoms by up to 0.04 Å, which is averaged out in the structure that is given.", "In r²SCAN+rVV10, a gap as narrow as this crystal's is often half the real one, or less."]}, "run_times": {"this_property": ["r²SCAN+rVV10 relaxation in a fixed cell, 5 runs (22 atoms, 192 k-points, spin-polarised): from 42 s (1 step) to 81 s (5 steps) on 16 vCPUs (AMD EPYC), summing to 5.2 min.", "r²SCAN+rVV10 single point with band energies, 3 runs (22 atoms, 192 k-points, bands at 60 k-points, spin-polarised): 43 to 48 s each on 16 vCPUs (AMD EPYC), summing to 2.2 min.", "Together these used 2.0 vCPU-hours."]}}